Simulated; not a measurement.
{"material": "Os(0001) on Mo₂C(110) (ζ-Fe₂N structure)", "family": "metal films on conducting carbides and nitrides", "design": {"metal": "Os(0001)", "substrate": "Mo2C(110)"}, "interface": "Os(0001) on Mo₂C(110) (ζ-Fe₂N structure)", "metal_structure": "hcp", "model": "A clean film on a clean face, at 0 K. It is strained to a common cell with at least six of its atoms to a layer, and never to a smaller one or a multiple of that, even where the two lattices match, so it usually meets the face at many different sites. The work of adhesion is the work to part them, or twice the metal's surface energy if that is less. The contact angle follows from it by the Young–Dupré equation.", "method": "r²SCAN+rVV10 with PAW at 450 eV, in the DFT code. The learned potential PET-MAD searched for the face's reconstruction and the film's placing, and DFT relaxed the lowest that it found, with the ceramic's lower half held and the film's outer layers rigid. There is no dipole correction. Each material's crystal and surface energy, and an insulator's band edges, were calculated once beforehand, and aren't among this design's timed runs.", "check_against_measurements": {"summary": "The work of adhesion was compared with published wetting, mostly read at second hand (Samsonov 1980, Xiao 1996, Nicholas 1998, Frage 2002, and others). Nearly all is of liquid drops, whose works were divided by 0.78, the median ratio of the liquids' measured tensions to the calculated surface energies. Only six pairs on these crystals were scored, too few for a verdict. Changes between Ag, Cu, Co and Ni on TiN were 0.89 J/m² off, against 1.68 for predicting none. The one change of substrate was 2.7 J/m² off, against a single doubtful angle for Co on ZrN, so the least change is supported only for a change of metal. On TiN and TiC, Ag, Cu, Co and Sn came out 0.5 to 1.2 J/m² too high. Pairs that reacted in the laboratory or were disputed were left out, though some are allowed here, such as Co on TiC. The angle was not scored, and the height is unchecked. Those six are all on the rock salt structure. Two that were found later, Cu on Mo₂C and Ag on Ti₂SnC, were missed by 0.1 and 0.2 J/m². The second was calculated to wet fully, so its value is just twice silver's surface energy. The other structures are unchecked, as are films of Sb, Bi and compounds.", "properties": {"work of adhesion": {"bar": "missed, with an error in a change of 1.30 J/m² where at most 0.45 was allowed, on 4 independent changes where 8 were needed", "least_change_taken_as_resolved": "1.5 J/m²"}}}, "known_limit": "The work to part is the strained film's, while the metal's surface energy is the unstrained one. The contact angle, the cap on the work of adhesion and any interface energy therefore mix the two, and may be biased where the strain changes the film's area by over 5%, as it does in this cell. The size of that bias wasn't calculated.", "work_of_adhesion_J_per_m2": 4.94, "work_to_part_J_per_m2": 4.94, "work_to_part_before_sides_relax_J_per_m2": 6.06, "work_to_part_by_PET_MAD_J_per_m2": 4.27, "given_back_as_sides_relax_J_per_m2": {"film": 0.33, "ceramic": 0.78}, "contact_angle_degrees": 69, "metal_surface_energy_J_per_m2": 3.64, "ceramic_surface_energy_mean_of_both_faces_J_per_m2": 3.33, "first_layer_above_highest_ceramic_atom_angstrom": 1.83, "first_layer_to_nearest_ceramic_atom": {"Os–Mo": {"least_angstrom": 2.41, "mean_angstrom": 2.62, "film_atoms": 17, "film_atoms_near_the_least": 14, "near_means_within_angstrom": 0.35}, "Os–C": {"least_angstrom": 2.3, "mean_angstrom": 3.32, "film_atoms": 17, "film_atoms_near_the_least": 1, "near_means_within_angstrom": 0.35}}, "in_the_top_angstrom_of_a_cell_of_the_bare_face": "4 Mo and 2 C", "area_angstrom2": 119.5, "film_principal_strains": [0.0688, 0.0188], "angle_as_laid_between_film_shortest_in_plane_bond_and_face_shortest_repeat_degrees": 9.3, "k_mesh": [3, 2, 1], "crystals": ["Mo₂C is indexed in Pbcn, with a = 4.718 Å, b = 6.040 Å, c = 5.197 Å, as DFT relaxed it. It started from the Materials Project's entry mp-1552, which PET-MAD relaxed first."], "structure_relaxed_by_PET_MAD": {"cell_angstrom": [[-7.664, 0.0, 0.0], [0.0, -15.592, 0.0], [0.0, 0.0, 29.246]], "elements": ["Mo", "Mo", "Mo", "Mo", "Mo", "Mo", "Mo", "Mo", "Mo", "Mo", "Mo", "Mo", "C", "C", "C", "C", "C", "C", "C", "C", "C", "C", "C", "C", "Mo", "Mo", "Mo", "Mo", "Mo", "Mo", "Mo", "Mo", "Mo", "Mo", "Mo", "Mo", "Mo", "Mo", "Mo", "Mo", "Mo", "Mo", "Mo", "Mo", "Mo", "Mo", "Mo", "Mo", "C", "C", "C", "C", "C", "C", "C", "C", "C", "C", "C", "C", "Mo", "Mo", "Mo", "Mo", "Mo", "Mo", "Mo", "Mo", "Mo", "Mo", "Mo", "Mo", "Mo", "Mo", "Mo", "Mo", "Mo", "Mo", "Mo", "Mo", "Mo", "Mo", "Mo", "Mo", "C", "C", "C", "C", "C", "C", "C", "C", "C", "C", "C", "C", "Mo", "Mo", "Mo", "Mo", "Mo", "Mo", "Mo", "Mo", "Mo", "Mo", "Mo", "Mo", "Os", "Os", "Os", "Os", "Os", "Os", "Os", "Os", "Os", "Os", "Os", "Os", "Os", "Os", "Os", "Os", "Os", "Os", "Os", "Os", "Os", "Os", "Os", "Os", "Os", "Os", "Os", "Os", "Os", "Os", "Os", "Os", "Os", "Os", "Os", "Os", "Os", "Os", "Os", "Os", "Os", "Os", "Os", "Os", "Os", "Os", "Os", "Os", "Os", "Os", "Os", "Os", "Os", "Os", "Os", "Os", "Os", "Os", "Os", "Os", "Os", "Os", "Os", "Os", "Os", "Os", "Os", "Os"], "positions_angstrom": [[-3.366, -8.186, 5.5], [-3.366, -2.988, 5.5], [-3.366, -13.383, 5.5], [-7.199, -10.007, 5.5], [-7.199, -4.809, 5.5], [-7.199, -15.204, 5.5], [-0.824, -7.283, 6.356], [-0.824, -2.085, 6.356], [-0.824, -12.48, 6.356], [-4.656, -5.712, 6.356], [-4.656, -0.514, 6.356], [-4.656, -10.909, 6.356], [-2.696, -6.386, 5.951], [-2.696, -1.188, 5.951], [-2.696, -11.583, 5.951], [-6.528, -6.607, 5.952], [-6.528, -1.41, 5.952], [-6.528, -11.805, 5.952], [-0.053, -9.089, 7.166], [-0.053, -3.892, 7.166], [-0.053, -14.287, 7.166], [-3.885, -9.102, 7.166], [-3.885, -3.905, 7.166], [-3.885, -14.3, 7.166], [-1.97, -10.02, 7.127], [-1.97, -4.823, 7.127], [-1.97, -15.218, 7.127], [-5.802, -8.171, 7.127], [-5.802, -2.974, 7.127], [-5.802, -13.369, 7.127], [-6.932, -5.63, 8.102], [-6.932, -0.432, 8.102], [-6.932, -10.827, 8.102], [-3.101, -7.365, 8.102], [-3.101, -2.167, 8.102], [-3.101, -12.562, 8.102], [-0.57, -8.189, 8.992], [-0.57, -2.992, 8.992], [-0.57, -13.386, 8.992], [-4.404, -10.002, 8.992], [-4.404, -4.805, 8.992], [-4.404, -15.2, 8.992], [-5.556, -7.382, 9.909], [-5.556, -2.185, 9.909], [-5.556, -12.58, 9.909], [-1.724, -5.612, 9.909], [-1.724, -0.414, 9.909], [-1.724, -10.809, 9.909], [-7.485, -6.497, 9.95], [-7.485, -1.299, 9.95], [-7.485, -11.694, 9.95], [-3.652, -6.497, 9.95], [-3.652, -1.299, 9.95], [-3.652, -11.694, 9.95], [-4.838, -9.08, 10.918], [-4.81, -3.9, 10.861], [-4.802, -14.287, 10.86], [-0.986, -9.09, 10.854], [-0.978, -3.904, 10.866], [-0.978, -14.298, 10.87], [-6.741, -9.988, 10.938], [-6.736, -4.803, 10.936], [-6.731, -15.178, 10.894], [-2.927, -8.216, 10.924], [-2.903, -3.005, 10.922], [-2.897, -13.393, 10.915], [-4.041, -5.6, 11.81], [-4.032, -0.387, 11.809], [-4.064, -10.794, 11.83], [-0.212, -7.41, 11.827], [-0.21, -2.204, 11.802], [-0.203, -12.599, 11.816], [-5.362, -8.209, 12.822], [-5.32, -2.945, 12.683], [-5.297, -13.347, 12.7], [-1.48, -10.036, 12.692], [-1.487, -4.865, 12.695], [-1.467, -15.235, 12.722], [-6.431, -5.555, 13.582], [-6.409, -0.312, 13.536], [-6.459, -10.698, 13.712], [-2.607, -7.477, 13.531], [-2.616, -2.234, 13.614], [-2.619, -12.682, 13.623], [-4.489, -6.402, 13.674], [-4.488, -1.222, 13.678], [-4.539, -11.635, 13.679], [-0.662, -6.581, 13.721], [-0.672, -1.374, 13.65], [-0.685, -11.746, 13.629], [-1.989, -9.163, 14.517], [-2.021, -3.942, 14.494], [-1.902, -14.348, 14.568], [-5.827, -9.036, 14.922], [-5.889, -3.852, 14.479], [-5.739, -14.284, 14.54], [-7.778, -8.296, 14.897], [-7.767, -3.07, 14.84], [-7.655, -13.409, 14.787], [-3.898, -9.96, 14.816], [-3.938, -4.638, 14.863], [-3.802, -15.149, 14.855], [-1.235, -5.584, 15.45], [-0.812, -0.348, 15.445], [-1.338, -10.93, 15.397], [-4.618, -7.352, 15.507], [-5.137, -2.156, 15.394], [-4.996, -12.613, 15.451], [-8.242, -7.286, 17.408], [-5.732, -6.219, 17.407], [-10.694, -5.47, 17.329], [-8.606, -9.829, 17.521], [-6.06, -9.077, 17.178], [-10.85, -8.312, 17.365], [-9.144, -12.811, 17.363], [-6.674, -11.785, 17.234], [-11.274, -10.969, 17.289], [-9.811, -15.433, 17.448], [-6.897, -14.567, 17.303], [-11.781, -13.792, 17.46], [-10.094, -18.233, 17.282], [-7.267, -17.417, 17.299], [-4.597, -16.348, 17.428], [-7.693, -20.021, 17.394], [-5.045, -19.297, 17.45], [-9.354, -8.406, 19.554], [-6.585, -7.594, 19.458], [-11.603, -6.678, 19.444], [-9.749, -11.236, 19.475], [-6.97, -10.32, 19.464], [-12.019, -9.419, 19.405], [-10.198, -13.946, 19.549], [-7.499, -13.061, 19.417], [-4.828, -12.122, 19.43], [-10.652, -16.791, 19.471], [-7.951, -15.807, 19.428], [-5.315, -14.883, 19.504], [-11.066, -19.492, 19.45], [-8.447, -18.526, 19.431], [-5.714, -17.641, 19.486], [-8.883, -5.692, 19.458], [-6.187, -20.384, 19.56], [-8.25, -7.243, 21.59], [-5.545, -6.326, 21.59], [-10.504, -5.409, 21.59], [-8.701, -9.995, 21.59], [-5.996, -9.078, 21.59], [-10.955, -8.16, 21.59], [-9.152, -12.746, 21.59], [-6.447, -11.829, 21.59], [-11.406, -10.912, 21.59], [-9.602, -15.498, 21.59], [-6.897, -14.581, 21.59], [-11.857, -13.664, 21.59], [-10.053, -18.25, 21.59], [-7.348, -17.332, 21.59], [-4.643, -16.415, 21.59], [-7.799, -20.084, 21.59], [-5.094, -19.167, 21.59], [-9.302, -8.466, 23.746], [-6.597, -7.549, 23.746], [-11.556, -6.632, 23.746], [-9.753, -11.218, 23.746], [-7.048, -10.3, 23.746], [-12.007, -9.383, 23.746], [-10.204, -13.969, 23.746], [-7.499, -13.052, 23.746], [-4.794, -12.135, 23.746], [-10.654, -16.721, 23.746], [-7.949, -15.804, 23.746], [-5.244, -14.886, 23.746], [-11.105, -19.472, 23.746], [-8.4, -18.555, 23.746], [-5.695, -17.638, 23.746], [-8.851, -5.714, 23.746], [-6.146, -20.39, 23.746]]}, "structure_relaxed_by_DFT": {"cell_angstrom": [[-7.664, 0.0, 0.0], [0.0, -15.592, 0.0], [0.0, 0.0, 29.246]], "elements": ["Mo", "Mo", "Mo", "Mo", "Mo", "Mo", "Mo", "Mo", "Mo", "Mo", "Mo", "Mo", "C", "C", "C", "C", "C", "C", "C", "C", "C", "C", "C", "C", "Mo", "Mo", "Mo", "Mo", "Mo", "Mo", "Mo", "Mo", "Mo", "Mo", "Mo", "Mo", "Mo", "Mo", "Mo", "Mo", "Mo", "Mo", "Mo", "Mo", "Mo", "Mo", "Mo", "Mo", "C", "C", "C", "C", "C", "C", "C", "C", "C", "C", "C", "C", "Mo", "Mo", "Mo", "Mo", "Mo", "Mo", "Mo", "Mo", "Mo", "Mo", "Mo", "Mo", "Mo", "Mo", "Mo", "Mo", "Mo", "Mo", "Mo", "Mo", "Mo", "Mo", "Mo", "Mo", "C", "C", "C", "C", "C", "C", "C", "C", "C", "C", "C", "C", "Mo", "Mo", "Mo", "Mo", "Mo", "Mo", "Mo", "Mo", "Mo", "Mo", "Mo", "Mo", "Os", "Os", "Os", "Os", "Os", "Os", "Os", "Os", "Os", "Os", "Os", "Os", "Os", "Os", "Os", "Os", "Os", "Os", "Os", "Os", "Os", "Os", "Os", "Os", "Os", "Os", "Os", "Os", "Os", "Os", "Os", "Os", "Os", "Os", "Os", "Os", "Os", "Os", "Os", "Os", "Os", "Os", "Os", "Os", "Os", "Os", "Os", "Os", "Os", "Os", "Os", "Os", "Os", "Os", "Os", "Os", "Os", "Os", "Os", "Os", "Os", "Os", "Os", "Os", "Os", "Os", "Os", "Os"], "positions_angstrom": [[-3.366, -8.186, 5.5], [-3.366, -2.988, 5.5], [-3.366, -13.383, 5.5], [-7.199, -10.007, 5.5], [-7.199, -4.809, 5.5], [-7.199, -15.204, 5.5], [-0.824, -7.283, 6.356], [-0.824, -2.085, 6.356], [-0.824, -12.48, 6.356], [-4.656, -5.712, 6.356], [-4.656, -0.514, 6.356], [-4.656, -10.909, 6.356], [-2.696, -6.386, 5.951], [-2.696, -1.188, 5.951], [-2.696, -11.583, 5.951], [-6.528, -6.607, 5.952], [-6.528, -1.41, 5.952], [-6.528, -11.805, 5.952], [-0.053, -9.089, 7.166], [-0.053, -3.892, 7.166], [-0.053, -14.287, 7.166], [-3.885, -9.102, 7.166], [-3.885, -3.905, 7.166], [-3.885, -14.3, 7.166], [-1.97, -10.02, 7.127], [-1.97, -4.823, 7.127], [-1.97, -15.218, 7.127], [-5.802, -8.171, 7.127], [-5.802, -2.974, 7.127], [-5.802, -13.369, 7.127], [-6.932, -5.63, 8.102], [-6.932, -0.432, 8.102], [-6.932, -10.827, 8.102], [-3.101, -7.365, 8.102], [-3.101, -2.167, 8.102], [-3.101, -12.562, 8.102], [-0.57, -8.189, 8.992], [-0.57, -2.992, 8.992], [-0.57, -13.386, 8.992], [-4.404, -10.002, 8.992], [-4.404, -4.805, 8.992], [-4.404, -15.2, 8.992], [-5.556, -7.382, 9.909], [-5.556, -2.185, 9.909], [-5.556, -12.58, 9.909], [-1.724, -5.612, 9.909], [-1.724, -0.414, 9.909], [-1.724, -10.809, 9.909], [-7.485, -6.497, 9.95], [-7.485, -1.299, 9.95], [-7.485, -11.694, 9.95], [-3.652, -6.497, 9.95], [-3.652, -1.299, 9.95], [-3.652, -11.694, 9.95], [-4.83, -9.078, 10.922], [-4.806, -3.907, 10.873], [-4.797, -14.293, 10.873], [-0.977, -9.083, 10.866], [-0.976, -3.903, 10.876], [-0.972, -14.296, 10.876], [-6.742, -9.969, 10.908], [-6.74, -4.786, 10.908], [-6.731, -15.168, 10.874], [-2.92, -8.222, 10.897], [-2.912, -3.022, 10.9], [-2.905, -13.405, 10.894], [-4.049, -5.619, 11.812], [-4.031, -0.399, 11.81], [-4.073, -10.804, 11.82], [-0.197, -7.403, 11.826], [-0.218, -2.196, 11.793], [-0.2, -12.594, 11.809], [-5.374, -8.207, 12.807], [-5.371, -2.943, 12.667], [-5.337, -13.353, 12.702], [-1.515, -10.059, 12.665], [-1.514, -4.865, 12.685], [-1.501, -15.233, 12.703], [-6.445, -5.558, 13.573], [-6.444, -0.329, 13.526], [-6.493, -10.703, 13.691], [-2.633, -7.475, 13.525], [-2.661, -2.248, 13.614], [-2.652, -12.682, 13.583], [-4.503, -6.39, 13.691], [-4.519, -1.208, 13.668], [-4.572, -11.64, 13.674], [-0.685, -6.598, 13.704], [-0.726, -1.383, 13.629], [-0.703, -11.774, 13.619], [-1.975, -9.164, 14.491], [-2.027, -3.949, 14.49], [-1.928, -14.34, 14.558], [-5.827, -9.069, 14.885], [-5.901, -3.85, 14.462], [-5.763, -14.293, 14.543], [-7.782, -8.306, 14.913], [-7.781, -3.037, 14.822], [-7.689, -13.433, 14.776], [-3.876, -9.979, 14.758], [-3.95, -4.647, 14.898], [-3.82, -15.154, 14.869], [-1.217, -5.587, 15.438], [-0.861, -0.366, 15.426], [-1.347, -10.924, 15.37], [-4.644, -7.389, 15.492], [-5.12, -2.17, 15.38], [-5.012, -12.616, 15.454], [-8.218, -7.268, 17.364], [-5.707, -6.18, 17.35], [-10.659, -5.437, 17.302], [-8.572, -9.805, 17.462], [-6.045, -9.08, 17.171], [-10.835, -8.293, 17.315], [-9.105, -12.807, 17.323], [-6.666, -11.763, 17.209], [-11.308, -10.931, 17.244], [-9.811, -15.414, 17.416], [-6.914, -14.525, 17.263], [-11.767, -13.78, 17.427], [-10.028, -18.227, 17.229], [-7.259, -17.404, 17.262], [-4.595, -16.329, 17.39], [-7.684, -19.99, 17.353], [-5.033, -19.27, 17.422], [-9.322, -8.39, 19.49], [-6.572, -7.55, 19.419], [-11.576, -6.672, 19.396], [-9.745, -11.218, 19.426], [-6.972, -10.301, 19.428], [-11.983, -9.402, 19.371], [-10.174, -13.914, 19.488], [-7.486, -13.038, 19.373], [-4.791, -12.098, 19.403], [-10.634, -16.779, 19.425], [-7.928, -15.787, 19.399], [-5.316, -14.853, 19.445], [-11.048, -19.466, 19.404], [-8.419, -18.51, 19.388], [-5.699, -17.618, 19.448], [-8.855, -5.679, 19.429], [-6.176, -20.364, 19.501], [-8.231, -7.228, 21.505], [-5.526, -6.311, 21.505], [-10.485, -5.394, 21.505], [-8.682, -9.98, 21.505], [-5.977, -9.063, 21.505], [-10.936, -8.145, 21.505], [-9.133, -12.732, 21.505], [-6.428, -11.814, 21.505], [-11.387, -10.897, 21.505], [-9.584, -15.483, 21.505], [-6.879, -14.566, 21.505], [-11.838, -13.649, 21.505], [-10.035, -18.235, 21.505], [-7.33, -17.318, 21.505], [-4.624, -16.4, 21.505], [-7.78, -20.069, 21.505], [-5.075, -19.152, 21.505], [-9.283, -8.451, 23.661], [-6.578, -7.534, 23.661], [-11.537, -6.617, 23.661], [-9.734, -11.203, 23.661], [-7.029, -10.286, 23.661], [-11.988, -9.368, 23.661], [-10.185, -13.954, 23.661], [-7.48, -13.037, 23.661], [-4.775, -12.12, 23.661], [-10.636, -16.706, 23.661], [-7.931, -15.789, 23.661], [-5.226, -14.872, 23.661], [-11.087, -19.458, 23.661], [-8.382, -18.54, 23.661], [-5.676, -17.623, 23.661], [-8.832, -5.7, 23.661], [-6.127, -20.375, 23.661]]}, "run_times": ["search of a film's placings with PET-MAD (176 atoms): 117 s on 16 vCPUs (AMD EPYC).", "r²SCAN+rVV10 relaxation of a slab, 5 runs (68 to 176 atoms): 39 to 991 s each on 16 vCPUs (AMD EPYC)."]}